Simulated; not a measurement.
{"formula": "PaTi4S8", "space_group": "R-3m", "property": "band gap", "method": {"name": "HSE06, without phonons or spin–orbit coupling", "program": "dft", "known_error": "In our tests HSE06 and r²SCAN disagreed on which magnets are half-metals, as on Co₂MnSi and Co₂FeSi, and we have no test of one spin's gap against measurement."}, "notes": ["HSE06 exaggerates a metal's splitting of the spins, and can make a half-metal of one that really has no such gap, or no moments.", "The calculation keeps the crystal's symmetry, so it could miss a gap that needs orbitals or charges to order, or atoms to pair.", "The remaining notes are on the crystal's structure and ground state.", "Few compounds of Pa have been made, so a missing competing phase is likelier than usual.", "Without a U, r²SCAN can turn an insulating sulfide or selenide with moments into a metal, as r²SCAN did GaV₄S₈ in our tests, though most such metals had no gap in HSE06 either."], "caution": "The crystal's structure or ground state is in some doubt; see the notes after the results.", "structure": {"cell": {"a": 6.972, "c": 18.543}, "sites": [["Pa", "3a", 0, 0, 0], ["Ti", "3b", 0, 0, 0.5], ["Ti", "9d", 0.5, 0, 0.5], ["S", "6c", 0, 0, 0.2401], ["S", "18h", 0.1621, 0.8379, 0.5778]], "relaxed_in": "r²SCAN", "starting_structure": "a calculated one from the Alexandria database"}, "values": {"band_gap_eV": 0.0, "gap_of_one_spin_eV": 1.06, "sizes_of_the_largest_moments_within_atomic_spheres_μB": {"Ti": 0.9}}, "ground_state": {"method": "r²SCAN", "program": "dft", "energy_above_hull_meV_per_atom": 3, "band_gap_eV": 0.0, "band_gap_with_spin_orbit_eV": 0.0, "magnetic_order": "ferrimagnetic", "kind_of_order_is_decided_in_this_method": false}, "notes_on_the_results": {"notes": ["It is a half-metal in HSE06: the majority spin has a gap of 1.06 eV, with the Fermi level about 0.9 eV above the gap's lower edge.", "In r²SCAN it isn't a half-metal.", "The remaining notes are on the crystal's structure and ground state.", "The magnetic order is undecided, since the lowest states are too close to rank with confidence. DFT often gives a metal weak moments that the real one lacks, so this one's may not be real."]}, "run_times": {"this_property": ["HSE06 single point with band energies, 2 runs (13 atoms, 4×4×4 k-mesh, bands at 6 k-points, spin-polarised): 11 min each on 16 vCPUs (Intel Xeon).", "PBEsol+U single point, with its SCF unconverged (13 atoms, 16 k-points, spin-polarised): 29 s on 4 vCPUs (Intel Xeon).", "PBEsol+U single point, 8 runs (13 atoms, 16 k-points, spin-polarised): 5 s to 2.5 min each on 4 vCPUs (Intel Xeon), summing to 11 min.", "PBEsol+U search for the lowest filling of the orbitals (13 atoms, 16 k-points, spin-polarised, light settings): 34 s on 4 vCPUs (Intel Xeon).", "Together these used 6.7 vCPU-hours."]}}